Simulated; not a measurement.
{"formula": "Pd2ZrIn", "space_group": "Fm-3m", "property": "relaxed structure and ground state", "method": {"name": "LAK", "program": "VASP 6.6.1", "in_general": "The crystal is relaxed with density functional theory in VASP, a plane-wave PAW code, using LAK, a meta-GGA functional, with spin. DFT starts from a learned potential's guess (PET-MAD or PET-OMat) where that lies near the starting structure, and from the starting structure too where the guess goes far. A few collinear magnetic orders are tried wherever a moment survives, and the relaxation keeps the starting symmetry unless such an order lowers it. All this is at 0 K, for perfectly ordered crystals, without zero-point energy, spin–orbit coupling, a Hubbard U or long-range dispersion forces. VASP gives the energies, forces and stresses, and our own optimiser moves the atoms and the cell, with the stress corrected for the finite cutoff."}, "values": {"volume_Å3_per_atom": 18.85, "density_g_per_cm3": 9.22, "formation_energy_eV_per_atom": -0.645, "band_gap_eV": 0.0, "magnetic_order": "none"}, "structure": {"cell": {"a": 6.707}, "sites": [["Pd", "8c", 0.25, 0.25, 0.25], ["Zr", "4a", 0, 0, 0], ["In", "4b", 0.5, 0.5, 0.5]], "relaxed_in": "LAK", "starting_structure": "a calculated one from the Materials Cloud three-dimensional crystals database, as copied in the data set Massive Atomic Diversity", "before_relaxation": {"space_group": "Fm-3m", "cell": {"a": 6.531}, "sites": [["Pd", "8c", 0.25, 0.25, 0.25], ["Zr", "4a", 0, 0, 0], ["In", "4b", 0.5, 0.5, 0.5]]}}, "notes_on_the_results": {"notes": ["Relaxed Pd₂ZrIn: space group Fm-3m, 4 atoms in the primitive cell, 18.85 Å³ per atom, 9.22 g/cm³", "Neighbours: Pd has 4 In at 2.90 Å, 4 Zr at 2.90 Å and 6 Pd at 3.35 Å. Zr has 8 Pd at 2.90 Å and 6 In at 3.35 Å. In has 8 Pd at 2.90 Å and 6 Zr at 3.35 Å.", "Formation energy: −0.645 eV per atom, from fcc Pd (space group Fm-3m, ferromagnetic in LAK, unlike the real metal), hcp Zr (space group P6_3/mmc) and tetragonal In (space group I4/mmm).", "Magnetism: no moments. No lower state came from starting with parallel spins.", "Band gap (LAK): none, so it is a metal. The density of states at the Fermi level, averaged over about 0.1 eV, is 0.68 per eV per atom."]}, "run_times": {"this_calculation": ["VASP, LAK single point, 3 runs (4 atoms, light settings): from 44 s (7×7×7 k-mesh) to 79 s (7×7×7 k-mesh, spin-polarised) on 4 vCPUs (AMD EPYC), summing to 3.0 min.", "The learned potential PET-OMat, finite-difference Hessian to precondition DFT's relaxation, 2 runs (4 atoms): 7 to 10 s each on 4 vCPUs (Intel Xeon).", "VASP, LAK relaxation, 2 runs (4 atoms): 3.1 min (7×7×7 k-mesh, 4 steps) and 4.7 min (11×11×11 k-mesh, 3 steps) on 4 vCPUs (AMD EPYC).", "VASP, LAK single point with band energies (4 atoms, 9×9×9 k-mesh, bands at 68 k-points): 2.5 min on 4 vCPUs (AMD EPYC).", "Together these used 55 vCPU-minutes."]}}